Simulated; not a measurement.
{"formula": "BaSrTi2OSe2F2", "space_group": "I4mm", "property": "Bader charges", "method": {"name": "r²SCAN, with Bader's analysis of the density", "program": "our DFT code", "known_error": "In our tests on over 100 crystals, our DFT code's and VASP's mean charges of an element differed by 0.01 e in the median, and by about 0.3 e at most, in perchlorates, where our DFT code's match a calculation with all the electrons."}, "notes": ["A Bader charge is not an oxidation state: in a salt it's usually smaller, and in an alloy it also counts how the atoms share the space.", "Our own script averages the atoms' charges, and gives any maximum of the density on a bond between two like atoms of a non-metal or metalloid to those atoms.", "Electrons between the atoms, as in an electride, count as an atom's unless the density has a maximum there.", "The remaining notes are on the crystal's structure and ground state.", "Without a U, r²SCAN can turn an insulating oxide or halide with moments into a metal.", "r²SCAN can give a metal moments that are too large, or that the real one lacks, and can choose the wrong order."], "structure": {"cell": {"a": 4.162, "c": 19.319}, "sites": [["Ba", "2a", 0, 0, 0], ["Sr", "2a", 0, 0, 0.3462], ["Ti", "4b", 0, 0.5, 0.1766], ["O", "2a", 0, 0, 0.1775], ["Se", "2a", 0, 0, 0.5847], ["Se", "2a", 0, 0, 0.769], ["F", "4b", 0, 0.5, 0.4171]], "relaxed_in": "r²SCAN", "starting_structure": "a calculated one from the Open Quantum Materials Database"}, "values": {"mean_charges_e": {"Ba": 1.56, "Sr": 1.64, "Ti": 1.39, "O": -1.44, "Se": -1.4, "F": -0.86}, "mean_basin_volumes_Å3": {"Ba": 23.9, "Sr": 17.4, "Ti": 11.0, "O": 13.2, "Se": 31.0, "F": 14.4}}, "ground_state": {"method": "r²SCAN", "program": "our DFT code", "energy_above_hull_meV_per_atom": 70, "magnetic_order": "antiferromagnetic"}, "run_times": {"this_property": ["Our DFT code, r²SCAN single point with Bader charges (9 atoms, 576 k-points, spin-polarised): 76 s on 16 vCPUs (Intel Xeon)."]}}